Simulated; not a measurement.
{"formula": "BaNi5Sb2", "space_group": "Immm", "property": "optical response and colour of a metal", "method": {"name": "r²SCAN", "program": "dft", "known_error": "In our tests on 21 metals, its reflectance near 633 nm missed the measured one by 4 percentage points in the median, but by 19 to 28 in copper, TiN and AuAl₂, and in an earlier test by 38 in VN."}, "notes": ["The spectrum is that of independent particles, without local fields or spin–orbit coupling. The free electrons' damping isn't calculated, but taken as 0.1 eV. The transitions between bands are smeared by 0.1 eV, and their lifetimes, which would smooth peaks and dips, are left out.", "A reflectance is a flat surface's at normal incidence, and the colour is that of its mirror reflection in daylight. They and ε are means over polarisations. The film is free-standing and has that mean ε, and the sunlight is AM1.5G. The sphere is far smaller than the wavelength, and a value for a range is a mean over photon energy.", "The lowest plasmon is taken as the first energy at which ε₁ rises through zero with an ε₂ under 2, or under 5 if that zero is sharp. The strongest peak of energy loss can lie far higher. Over 8 eV ε₁ often grazes zero, so the plasmon can be many eV wide, and another zero could have counted. Its energy hasn't been tested against measurement."], "structure": {"cell": {"a": 4.063, "b": 6.686, "c": 10.237}, "sites": [["Ba", "2a", 0, 0, 0], ["Ni", "2d", 0.5, 0, 0.5], ["Ni", "8l", 0, 0.1751, 0.3759], ["Sb", "4j", 0.5, 0, 0.2611]], "relaxed_in": "r²SCAN", "starting_structure": "a guess, made by putting other elements into a known structure and scaling its cell"}, "values": {"unscreened_plasma_energy_of_free_electrons_eV": 3.04, "least_unscreened_plasma_energy_over_polarisations_eV": 2.33, "polarisation_of_plasmon_and_onset": "along a", "lowest_plasmon_eV": 12.96, "interband_onset_eV": null, "reflectance_percent": {"450 nm": 42, "550 nm": 47, "633 nm": 56, "650 nm": 57}, "permittivity_at_633_nm": {"ε1": -5.0, "ε2": 12}, "interband_ε2": {"0.5 eV": 72, "0.75 eV": 52, "1 eV": 34, "1.25 eV": 26, "1.5 eV": 18, "2 eV": 11, "3 eV": 7.4, "5 eV": 8.4}, "plasmonic_quality_−ε1/ε2_at_633_nm": 0.42, "colour_CIELAB": {"L*": 75, "a*": 4, "b*": 8, "C*": 9}, "sunlight_absorbed_by_an_opaque_piece_percent": 42, "daylight_through_a_10_nm_film_percent": 40, "width_of_hyperbolic_range_eV": 0.0, "absorption_of_a_small_sphere_in_water_um2_per_um3": {"400 to 700 nm": 26, "700 to 1350 nm": 6.3}, "mean_interband_ε2_from_800_to_2500_nm": 38}, "ground_state": {"method": "r²SCAN", "program": "dft", "energy_above_hull_meV_per_atom": 237, "magnetic_order": "none"}, "notes_on_the_results": {"notes": ["The free electrons' plasma energy is 3.04 eV (3.9 along a, 2.7 along b and 2.3 along c). The plasmon is given for light polarised along a, where the crystal conducts best. That polarisation's ε₁ first rises through zero at 2.41 eV, but with an ε₂ of 9.7 that is too damped to count as a plasmon. The lowest zero that is sharp, or has little loss, is the plasmon at 12.96 eV.", "Up to 8 eV, the mean ε₂ of the transitions between bands has a local peak of 9.7 at 4.8 eV. For light polarised along a, the ε₂ of the transitions between bands is already over 1 at 0.3 eV, the lowest energy that is looked at, so no onset is given. A clear window, in which it stays under 1 just above the plasmon, is looked for only where the plasmon lies under 5 eV.", "At 633 nm, depending on the polarisation, it reflects 57% along a, 52% along b and 58% along c, a contrast of 6 points.", "The absorption of a small sphere of it in water has no strong, clear peak between 0.5 and 5 eV, but rises to 52 μm² per μm³ by 5 eV. The sphere's plasmon needs ε₁ near −3.5 and a small ε₂.", "From 4.86 eV to 6.42 eV, ε₁ is negative for one polarisation and positive for another, and that is the widest of several such stretches. But to count as hyperbolic it has to be larger in size than ε₂ in both, and no such range is 0.05 eV wide. Within that stretch it comes nearest at 5.10 eV, where ε is −0.85 + 8.4i along a, 0.81 + 8.1i along b and 0.76 + 8.2i along c."]}, "run_times": {"this_property": ["r²SCAN single point with independent-particle optics (8 atoms, 540 k-points, 270-point k-mesh for the optics, 139 bands, k·p interpolation between the k-points): 99 s on 4 vCPUs (AMD EPYC)."]}}